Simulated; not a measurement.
{"formula": "LaCoGa6", "space_group": "P4/mmm", "property": "relaxed structure and formation energy", "method": {"name": "r²SCAN", "program": "dft", "known_error": "On alloys and other crystals with few anions or none in our tests, it missed measured formation enthalpies by 0.05 eV per atom and volumes by 1.5% on average. Its competing phases and elements may have used any of our builds. Put on one zero, their energies agreed within 0.13 meV per atom in nine of ten, but about one magnetic run in fifty ended in another state."}, "notes": ["A learned potential took the relaxation's first steps, and DFT finished it. No distortion of lower symmetry was looked for, except any that an order of spins or orbitals brings, so the crystal may be unstable against one.", "The hull is built from a list of measured and predicted phases of these elements, in the same method. Most of those were relaxed by a learned potential and then loosely by DFT, which in a few left the potential's cell as it was.", "In our tests the cohesive energies of 22 transition metals missed by 0.4 eV per atom on average, and a compound carries its elements' errors in proportion.", "The states at the Fermi level are averaged over about 0.1 eV.", "A label such as Ga1 counts that element's sites, in the structure's order.", "The formation energy is relative to double hcp La, ferromagnetic fcc Co (lower in r²SCAN than its usual form) and α-Ga.", "Our list of phases has no other structure of this formula, so none was compared.", "r²SCAN puts the magnetic metals Cr, Fe and Co too low in energy beside many of their compounds, so one that has been made can seem unstable, most of all where that element is among its competing phases. In our tests, the formation energies of CoSb, Co₂P, Zr₂Co, HfCo₂, FeGe, FeSi and Cr₃Si lay about 0.1 to 0.2 eV per atom above measured ones, but those of Pt's alloys with Cr or Fe (CrPt₃, FePt, FePt₃ and Fe₃Pt) lay about as far below."], "structure": {"cell": {"a": 4.224, "c": 8.024}, "sites": [["La", "1a", 0, 0, 0], ["Co", "1b", 0, 0, 0.5], ["Ga", "2h", 0.5, 0.5, 0.1517], ["Ga", "4i", 0, 0.5, 0.3409]], "relaxed_in": "r²SCAN", "before_relaxation": {"source": "a calculated one from the Open Quantum Materials Database", "space_group": "P4/mmm", "cell": {"a": 4.258, "c": 8.1}, "sites": [["La", "1a", 0, 0, 0], ["Co", "1b", 0, 0, 0.5], ["Ga", "2h", 0.5, 0.5, 0.1506], ["Ga", "4i", 0, 0.5, 0.3396]]}}, "values": {"formation_energy_eV_per_atom": -0.428, "energy_above_hull_meV_per_atom": 15, "cohesive_energy_eV_per_atom": 3.64, "band_gap_eV": 0.0, "states_at_fermi_level_per_eV_per_atom": 0.38, "unenhanced_sommerfeld_coefficient_mJ_per_K2_per_mol_of_atoms": 0.9, "density_g_per_cm3": 7.15, "volume_Å3_per_atom": 17.9, "magnetic_order": "none", "dimensions_of_bonding": 3, "is_polar": false, "nearest_neighbours_Å": {"Ga–Ga": 2.43, "Co–Ga": 2.47, "La–Ga": 3.23}, "neighbours": {"La": "16 Ga (8 at 3.23 and 8 at 3.46 Å)", "Co": "8 Ga at 2.47 Å [cube]", "Ga1": "5 Ga (1 at 2.43 and 4 at 2.60 Å) and 4 La at 3.23 Å", "Ga2": "2 Co at 2.47 Å, 7 Ga (1 at 2.55, 2 at 2.60 and 4 at 2.99 Å) and 2 La at 3.46 Å"}, "lowest_mixture_of_other_formulas": [{"formula": "La2CoGa10", "space_group": "I4/mmm", "share_of_atoms": 0.812, "formation_energy_eV_per_atom": -0.498, "structure_is_by_analogy": true}, {"formula": "CoGa2", "space_group": "P4/mmm", "share_of_atoms": 0.188, "formation_energy_eV_per_atom": -0.204, "structure_is_by_analogy": true}], "energy_above_that_mixture_meV_per_atom": 15}, "notes_on_the_results": {"notes": ["The relaxed crystal is itself among the listed phases, one from OQMD.", "No lower state came from starting with parallel or opposed spins."]}, "run_times": {"relaxation_and_ground_state": ["The learned potential PET-OMat, first guess at the structure, which DFT may not use (8 atoms): 9 s on 4 vCPUs (Intel Xeon).", "r²SCAN single point, 11 runs: from 4 s (8 atoms, 216 k-points, light settings) to 30 s (16 atoms, 108 k-points, spin-polarised, light settings) on 4 vCPUs, summing to 2.5 min.", "r²SCAN relaxation (8 atoms, 294 k-points, 6 steps): 11 s on 4 vCPUs (Intel Xeon 6975P-C).", "r²SCAN single point with band energies (8 atoms, 294 k-points, bands at 160 k-points): 13 s on 4 vCPUs (Intel Xeon Platinum 8488C).", "Together these used 12 vCPU-minutes."]}}